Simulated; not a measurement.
{"formula": "AgInF4", "space_group": "C2/c", "property": "orbital make-up of the electronic states", "method": {"name": "r²SCAN, with Löwdin's projections of the states", "program": "our DFT code", "known_error": "In our tests on 61 crystals, our DFT code and VASP agreed within 0.05 eV on a centre and 1 point on a share nine times in ten, but another choice of orbitals often changes a share by 10 to 60% of itself, and typically moves a centre by 0.1 eV, or by 0.3 for an early metal's d and 0.7 for a metal's p."}, "notes": ["Our DFT code projects the states on free atoms' orbitals, made orthogonal by Löwdin's method, and our own script averages over energy, so counts and shares are approximate.", "A shell's centre is the mean energy of the middle 80% of its filled states, over all its element's atoms, and its marks are the means around their 10% and 90% points. Its count includes its share of the bonds, so a formally empty shell has one too.", "What a shell has below the lowest energy that is counted, as in the 2s bands of N, O and F, is left out, so its count can be short.", "Energies are from the valence-band top, and states are counted down to −12 eV, or −17 for In 5s. A shell may have gaps between its marks, so its centre is a mean and needn't be a level. Weight in a distant band can pull a mark far out, and the centre too.", "The shares of the highest filled and the lowest empty state are means over any states that are degenerate with them. Those within 0.3 eV can differ, since a flatter band nearby can outweigh that state.", "These states are calculated without spin–orbit coupling, which would split In 5p.", "The remaining notes are on the crystal's structure and ground state.", "r²SCAN puts Cu's and Ag's filled d levels too high, so such a compound's gap is typically 1 to 2 eV too narrow, and can close."], "caution": "Some of these results are doubtful; see the notes after them.", "structure": {"cell": {"a": 7.589, "b": 11.03, "c": 5.381, "beta": 129.71}, "sites": [["Ag", "4e", 0, 0.1393, 0.25], ["In", "4e", 0, 0.6005, 0.25], ["F", "8f", 0.1826, 0.2811, 0.7076], ["F", "8f", 0.2015, 0.4648, 0.236]], "relaxed_in": "r²SCAN", "starting_structure": "a calculated one, made by putting other elements into a structure from the Materials Project or the Crystallography Open Database and relaxing it with the learned potential PET-OMat"}, "values": {"filled_shells": {"Ag 4d": {"electrons_per_atom": 10.0, "centre_eV": -0.57, "lower_mark_eV": -2.1, "upper_mark_eV": -0.1}, "In 5s": {"electrons_per_atom": 0.4, "centre_eV": -6.71, "lower_mark_eV": -7.2, "upper_mark_eV": -5.1}, "In 5p": {"electrons_per_atom": 0.5, "centre_eV": -5.12, "lower_mark_eV": -5.8, "upper_mark_eV": -3.4}, "F 2p": {"electrons_per_atom": 5.6, "centre_eV": -4.16, "lower_mark_eV": -5.9, "upper_mark_eV": -2.9}}, "shares_within_0.3_eV_of_the_valence_band_top_percent": {"Ag 4d": 85, "F 2p": 14, "the rest": 1}, "shares_within_0.3_eV_of_the_conduction_band_bottom_percent": {"In 5s": 36, "F 2p": 6, "In 5p": 1, "Ag 4d": 1, "the rest": 56}, "shares_of_the_highest_filled_state_percent": {"Ag 4d": 81, "F 2p": 18}, "shares_of_the_lowest_empty_state_percent": {"In 5s": 36, "F 2p": 4, "Ag 4d": 1, "the rest": 60}}, "ground_state": {"method": "r²SCAN", "program": "our DFT code", "energy_above_hull_meV_per_atom": 45, "magnetic_order": "none"}, "notes_on_the_results": {"notes": ["The rest of the states lies in shells that aren't named, such as most elements' outer s, or in no orbital, as between the atoms. At the conduction-band bottom it is so large that the named shells are a poor description. Most metals' empty p shells aren't projected on, so their neighbours' counts and shares take in part of that weight.", "The remaining notes are on the crystal's structure and ground state.", "Another structure of this formula, one from OQMD in space group P2_1/c, lies 26 meV per atom below the crystal."]}, "run_times": {"this_property": ["Our DFT code, r²SCAN single point with density of states (12 atoms, 5×5×5 k-mesh, 12×12×12 k-mesh for the density of states): 28 s on 16 vCPUs (AMD EPYC)."]}}